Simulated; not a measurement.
{"property": "hyperfine couplings of a paramagnetic defect, as ESR and ENDOR would see them", "host": "wurtzite AlN", "formula": "AlN", "defect": "Be on a site of Al next to C on a site of N", "symbol": "Be_Al–C_N", "charge": -1, "spin_S": "1/2", "method": "Every coupling is calculated by DFT, and not measured, in the plane-wave PAW program VASP 6.6.1 (a patched build), with the tensors as in Szász, Hornos, Marsman and Gali (Phys. Rev. B 88, 075202). Each is under its method's name: the screened hybrid HSE06; DD-PBE0, an unscreened hybrid with a share of 1/ε∞ = 0.236 of exact exchange (with ε∞ from r²SCAN in our DFT code); the meta-GGA r²SCAN; or the GGA PBEsol. With less exact exchange a trapped carrier tends to spread further. The cell has 160 sites, on r²SCAN's lattice from our DFT code, with the Γ point alone, a cutoff of 400 eV and the PAW files Al_GW, Be_sv, C and N. The starting structure and the spin came from an earlier search over sites, shapes and spins, in r²SCAN and HSE06 in our DFT code. HSE06 relaxed it at that spin, aiming at forces under 0.05 eV/Å. Each method was then made self-consistent at that one structure and spin, from HSE06's orbitals. To show the one k-point's error, which is probably smaller in the hybrids, PBEsol was also run on a 2×2×2 Monkhorst–Pack mesh. The contact term includes VASP's perturbative term for the core's polarisation at C and N, which VASP finds with a GGA's potential in every method. It leaves out the frozen core's polarisation at Al. The calculation is scalar-relativistic, with no spin–orbit coupling, and so has no g shift and no orbital term. It has no vibrations either. Nuclear spins, moments and abundances are from EasySpin's table, after Stone (IAEA INDC(NDS)-0658 and 0650).", "lab_check": "For nuclei other than transition-metal guests' own, the method passed its check against 73 measured couplings of 45 centres: HSE06's median error in a coupling's size was 7%, with 65 within 30%. DD-PBE0's was 7%, r²SCAN's 10% and PBEsol's 19%. HSE06's median error in 16 measured quadrupole couplings' sizes was 8%, and 58 of 71 centres had the point group of their source's model. Signs weren't checked, and many of the measured values were read from abstracts or from others' tables. Another 8 measured centres have no finished calculation.", "known_error": "In tests in HSE06 on a few centres, the largest coupling of the atom with the most spin changed by up to 7% in a cell twice as large (5 centres, in SiC, AlN, Si₃N₄ and HfO₂), by up to 3% with a higher cutoff and finer grids (9 centres), and by under 1% when relaxed further (10). In the first two of those tests, weaker couplings changed by up to 11% and 6%. All of those were at the Γ point. For five more centres in smaller cells of InGaZnO₄, In₂O₃ and ZnO, three of them at a mean-value point, the higher cutoff and finer grids changed none by over 4%. In narrower gaps the spin reaches further, and the errors are larger: for Se⁺ in Si, in PBEsol, 512 sites on a mesh changed the nearest Si's coupling by about 20%, and a weaker one by over a factor of two. Each PAW file was tested on a few small radicals or free ions, against all-electron X2C in PySCF in the same functional, with the coupling's operator by our own code. Each isotope below has VASP's error in a for the worst test with s-like spin, and for the worst with pure p or d spin, whose a comes from polarisation alone, where there was such a test. Those errors are percentages of the all-electron HSE06 value, and a positive one lies on the side away from zero. With p or d spin, much of r²SCAN's and PBEsol's difference from HSE06 in a is this error in the core's treatment, so b and the atoms' spins compare the functionals more fairly. The field gradients weren't tested in that way. Quadrupole couplings of B, Zn, Ga, Ge and In may be somewhat off. Searching 61 defects again, with three times the random moves, found a lower state at 7 of their 183 stable charges (4%).", "definitions": "Couplings are for H = S·A·I, with the state's whole spin S, and include the sign of the isotope's magnetic moment. The isotropic part a is the contact term. The axial part b is half of the dipolar principal value of largest size, so an axial tensor has a + 2b along its axis and a − b across it. At g = 2, 28.0 MHz splits a line by 1 mT. Vzz is the electric field gradient's principal value of largest size, and η is |Vxx − Vyy|/|Vzz|. In the methods other than HSE06, b and Vzz are from the principal values whose axes lie nearest to HSE06's. An atom's spin is the net spin, in electrons, of all the space that is nearer to it than to any other atom, so a vacancy's is shared among its neighbours. The parts by angular momentum are those within its PAW sphere, which misses much of a diffuse orbital and can take in some of a neighbour's. Places are in Å from the defect's middle. They and the axes are in the Cartesian frame of the primitive cell below. A small v is a vacancy.", "notes": ["The quadrupole coupling of Al may be somewhat too small, through its PAW file.", "The quadrupole coupling of Be may be somewhat too large, through its PAW file.", "In r²SCAN the a of Be is a little rough. "], "structure_in_HSE06": {"in_words": "One Be lies on a 4-fold site of Al, with 3 N at 1.77 Å and 1 C at 2.20 Å. One C lies on a 4-fold site of N, with 3 Al at 1.90 Å and 1 Be at 2.20 Å. Those two atoms are 2.20 Å apart.", "atoms_as_element_x_y_z_spin": ["Be 0.00 0.00 -1.10 0.09", "C 0.00 0.00 1.10 0.65", "N -1.50 -0.86 -1.47 0.03", "N 1.50 -0.86 -1.47 0.03", "N 0.00 1.73 -1.47 0.03", "Al 1.59 -0.92 1.58 0.01", "Al -1.59 -0.92 1.58 0.01", "Al 0.00 1.84 1.59 0.01"]}, "spin_on_all_atoms_by_element": {"HSE06": {"Al": 0.07, "Be": 0.09, "C": 0.65, "N": 0.19}, "DD-PBE0": {"Al": 0.07, "Be": 0.09, "C": 0.65, "N": 0.19}, "r²SCAN": {"Al": 0.06, "Be": 0.09, "C": 0.65, "N": 0.21}, "PBEsol": {"Al": 0.08, "Be": 0.09, "C": 0.59, "N": 0.24}, "PBEsol on the mesh": {"Al": 0.08, "Be": 0.09, "C": 0.6, "N": 0.24}}, "isotopes": {"¹³C": {"I": "1/2", "γ/2π_MHz/T": 10.708, "natural_abundance_percent": 1.07, "tests_on_radicals": {"with s-like spin": {"all_electron_a_in_HSE06_MHz": 288, "VASP's_error_percent": {"HSE06": 1, "r²SCAN": 9, "PBEsol": 5}}, "with pure p spin": {"all_electron_a_in_HSE06_MHz": 83.2, "VASP's_error_percent": {"HSE06": 5, "r²SCAN": 40, "PBEsol": 19}}, "VASP's_error_in_b_in_HSE06_percent": 3}}, "⁹Be": {"I": "3/2", "γ/2π_MHz/T": -5.983, "Q_barn": 0.0529, "natural_abundance_percent": 100.0, "tests_on_radicals": {"with s-like spin": {"all_electron_a_in_HSE06_MHz": -180, "VASP's_error_percent": {"HSE06": 0, "r²SCAN": -8, "PBEsol": 1}}, "VASP's_error_in_b_in_HSE06_percent": -4}}, "²⁷Al": {"I": "5/2", "γ/2π_MHz/T": 11.103, "Q_barn": 0.1466, "natural_abundance_percent": 100.0, "tests_on_radicals": {"with s-like spin": {"all_electron_a_in_HSE06_MHz": 640, "VASP's_error_percent": {"HSE06": -1, "r²SCAN": -5, "PBEsol": 0}}, "with pure p spin": {"all_electron_a_in_HSE06_MHz": -118, "VASP's_error_percent": {"HSE06": 4, "r²SCAN": 11, "PBEsol": -4}}, "VASP's_error_in_b_in_HSE06_percent": 0}}, "¹⁴N": {"I": "1", "γ/2π_MHz/T": 3.078, "Q_barn": 0.02044, "natural_abundance_percent": 99.632, "tests_on_radicals": {"with s-like spin": {"all_electron_a_in_HSE06_MHz": 127, "VASP's_error_percent": {"HSE06": 2, "r²SCAN": 13, "PBEsol": 5}}, "with pure p spin": {"all_electron_a_in_HSE06_MHz": 26.2, "VASP's_error_percent": {"HSE06": 6, "r²SCAN": 67, "PBEsol": 22}}, "VASP's_error_in_b_in_HSE06_percent": 3}}}, "about_the_shells": "No symmetry was imposed on the runs. The approximate point group has those of the crystal's operations that keep the nearby atoms within 0.07 Å (0.2 Å in a flexible network, if its bonds match), and the main spins and their couplings within 15%, in HSE06 or on a mesh if one was run. Spins and tensors are averaged over it, since the supercell and its k-point often have less symmetry than the defect. Where they split like nuclei by more than that, the group found is too low. A shell is the nuclei of one element that lie about as far from the defect's middle and whose principal values match within about 5% of the largest, by symmetry or by chance. Its values are their mean, and its place, neighbours and axis are those of one of them. Only the defect's own atoms, those with the most spin and the most strongly coupled are given, and none that lies nearly as close to the defect's image in the next cell. The values are for one frozen structure, whose spin can be gathered on fewer atoms than ESR finds. A real centre that hops or tunnels between like distortions shows their average, and one on another of the host's sites may differ.", "approximate_point_group": "C3v", "shells": [{"nucleus": "¹³C", "count": 1, "role": "the defect's own and the one with the most spin in HSE06", "place_Å": "0.00 0.00 1.10", "neighbours": "3 Al at 1.90 Å", "spin_on_each_atom": {"HSE06": 0.651, "DD-PBE0": 0.65, "r²SCAN": 0.649, "PBEsol": 0.595, "PBEsol on the mesh": 0.596}, "spin_in_its_sphere_in_HSE06": {"s": 0.016, "p": 0.313}, "isotropic_a_MHz": {"HSE06": 37.2, "DD-PBE0": 36.3, "r²SCAN": 82.4, "PBEsol": 41.2, "PBEsol on the mesh": 41.3}, "core's_part_of_a_in_HSE06_MHz": -61.9, "axial_b_MHz": {"HSE06": 55.8, "DD-PBE0": 55.8, "r²SCAN": 56.8, "PBEsol": 50.8, "PBEsol on the mesh": 50.8}, "principal_values_in_HSE06_MHz": [149, -18.6, -18.6], "axis_of_b_in_HSE06": "0.00 0.00 1.00"}, {"nucleus": "⁹Be", "count": 1, "role": "the defect's own", "place_Å": "0.00 0.00 -1.10", "from_the_nearest_atom_with_the_most_spin_Å": 2.2, "neighbours": "3 N at 1.77 Å", "spin_on_each_atom": {"HSE06": 0.094, "DD-PBE0": 0.093, "r²SCAN": 0.087, "PBEsol": 0.088, "PBEsol on the mesh": 0.088}, "spin_in_its_sphere_in_HSE06": {"s": 0.002, "p": 0.033}, "isotropic_a_MHz": {"HSE06": -2.27, "DD-PBE0": -2.22, "r²SCAN": -0.43, "PBEsol": -1.75, "PBEsol on the mesh": -1.75}, "axial_b_MHz": {"HSE06": -2.24, "DD-PBE0": -2.23, "r²SCAN": -2.19, "PBEsol": -2.03, "PBEsol on the mesh": -2.04}, "principal_values_in_HSE06_MHz": [-6.75, -0.03, -0.03], "axis_of_b_in_HSE06": "0.00 0.00 1.00", "quadrupole_coupling_eQVzz/h_MHz": {"HSE06": 1.35, "DD-PBE0": 1.35, "r²SCAN": 1.3, "PBEsol": 1.24, "PBEsol on the mesh": 1.24}, "η_in_HSE06": 0.0}, {"nucleus": "²⁷Al", "count": 3, "place_Å": "1.59 -0.92 1.58", "from_the_nearest_atom_with_the_most_spin_Å": 1.9, "neighbours": "3 N at 1.89 to 1.93 Å and 1 C at 1.90 Å", "spin_on_each_atom": {"HSE06": 0.012, "DD-PBE0": 0.012, "r²SCAN": 0.009, "PBEsol": 0.013, "PBEsol on the mesh": 0.013}, "spin_in_its_sphere_in_HSE06": {"s": -0.003, "p": -0.001, "d": 0.006}, "isotropic_a_MHz": {"HSE06": -25.2, "DD-PBE0": -25.0, "r²SCAN": -27.9, "PBEsol": -21.9, "PBEsol on the mesh": -21.9}, "axial_b_MHz": {"HSE06": 2.34, "DD-PBE0": 2.34, "r²SCAN": 2.13, "PBEsol": 2.11, "PBEsol on the mesh": 2.12}, "principal_values_in_HSE06_MHz": [-27.9, -27.2, -20.6], "axis_of_b_in_HSE06": "0.82 -0.47 -0.33", "quadrupole_coupling_eQVzz/h_MHz": {"HSE06": -8.86, "DD-PBE0": -8.88, "r²SCAN": -8.8, "PBEsol": -8.66, "PBEsol on the mesh": -8.6}, "η_in_HSE06": 0.6}, {"nucleus": "²⁷Al", "count": 3, "place_Å": "-1.54 -0.89 -3.35", "from_the_nearest_atom_with_the_most_spin_Å": 4.79, "neighbours": "4 N at 1.89 to 1.90 Å", "spin_on_each_atom": {"HSE06": 0.004, "DD-PBE0": 0.004, "r²SCAN": 0.005, "PBEsol": 0.006, "PBEsol on the mesh": 0.005}, "spin_in_its_sphere_in_HSE06": {"s": 0.001, "p": 0.002, "d": 0.001}, "isotropic_a_MHz": {"HSE06": 7.72, "DD-PBE0": 7.87, "r²SCAN": 8.85, "PBEsol": 9.34, "PBEsol on the mesh": 9.78}, "axial_b_MHz": {"HSE06": 1.03, "DD-PBE0": 1.04, "r²SCAN": 1.12, "PBEsol": 1.28, "PBEsol on the mesh": 1.24}, "principal_values_in_HSE06_MHz": [9.78, 6.77, 6.6], "axis_of_b_in_HSE06": "-0.07 -0.04 1.00", "quadrupole_coupling_eQVzz/h_MHz": {"HSE06": 0.96, "DD-PBE0": 0.95, "r²SCAN": 0.89, "PBEsol": 0.85, "PBEsol on the mesh": 0.86}, "η_in_HSE06": 0.84}, {"nucleus": "¹⁴N", "count": 3, "place_Å": "1.57 -0.91 3.51", "from_the_nearest_atom_with_the_most_spin_Å": 3.02, "neighbours": "4 Al at 1.88 to 1.93 Å", "spin_on_each_atom": {"HSE06": 0.031, "DD-PBE0": 0.031, "r²SCAN": 0.033, "PBEsol": 0.036, "PBEsol on the mesh": 0.036}, "spin_in_its_sphere_in_HSE06": {"s": 0.002, "p": 0.021}, "isotropic_a_MHz": {"HSE06": 6.12, "DD-PBE0": 6.06, "r²SCAN": 6.92, "PBEsol": 5.21, "PBEsol on the mesh": 5.11}, "core's_part_of_a_in_HSE06_MHz": -1.5, "axial_b_MHz": {"HSE06": 1.69, "DD-PBE0": 1.7, "r²SCAN": 1.83, "PBEsol": 1.89, "PBEsol on the mesh": 1.87}, "principal_values_in_HSE06_MHz": [9.5, 4.45, 4.4], "axis_of_b_in_HSE06": "0.53 -0.31 0.79", "quadrupole_coupling_eQVzz/h_MHz": {"HSE06": 0.08, "DD-PBE0": 0.08, "r²SCAN": 0.07, "PBEsol": 0.07, "PBEsol on the mesh": 0.06}}, {"nucleus": "¹⁴N", "count": 3, "place_Å": "-1.50 -0.86 -1.47", "from_the_nearest_atom_with_the_most_spin_Å": 3.09, "neighbours": "1 Be at 1.77 Å and 3 Al at 1.88 to 1.89 Å", "spin_on_each_atom": {"HSE06": 0.031, "DD-PBE0": 0.031, "r²SCAN": 0.034, "PBEsol": 0.037, "PBEsol on the mesh": 0.037}, "spin_in_its_sphere_in_HSE06": {"s": 0.002, "p": 0.021}, "isotropic_a_MHz": {"HSE06": 5.92, "DD-PBE0": 5.85, "r²SCAN": 7.18, "PBEsol": 4.84, "PBEsol on the mesh": 4.88}, "core's_part_of_a_in_HSE06_MHz": -1.5, "axial_b_MHz": {"HSE06": 1.72, "DD-PBE0": 1.72, "r²SCAN": 1.87, "PBEsol": 1.98, "PBEsol on the mesh": 1.97}, "principal_values_in_HSE06_MHz": [9.35, 4.22, 4.18], "axis_of_b_in_HSE06": "0.43 0.25 0.87", "quadrupole_coupling_eQVzz/h_MHz": {"HSE06": -0.26, "DD-PBE0": -0.26, "r²SCAN": -0.27, "PBEsol": -0.29, "PBEsol on the mesh": -0.27}, "η_in_HSE06": 0.4}, {"nucleus": "²⁷Al", "count": 1, "place_Å": "0.00 0.00 4.04", "from_the_nearest_atom_with_the_most_spin_Å": 2.94, "neighbours": "4 N at 1.89 to 1.93 Å", "spin_on_each_atom": {"HSE06": 0.005, "DD-PBE0": 0.005, "r²SCAN": 0.004, "PBEsol": 0.006, "PBEsol on the mesh": 0.006}, "spin_in_its_sphere_in_HSE06": {"p": -0.002, "d": 0.001}, "isotropic_a_MHz": {"HSE06": -1.45, "DD-PBE0": -1.31, "r²SCAN": -1.41, "PBEsol": 2.56, "PBEsol on the mesh": 2.49}, "axial_b_MHz": {"HSE06": 0.46, "DD-PBE0": 0.46, "r²SCAN": 0.36, "PBEsol": 0.54, "PBEsol on the mesh": 0.54}, "principal_values_in_HSE06_MHz": [-1.91, -1.91, -0.54], "axis_of_b_in_HSE06": "0.00 0.00 1.00", "quadrupole_coupling_eQVzz/h_MHz": {"HSE06": 4.04, "DD-PBE0": 4.04, "r²SCAN": 3.96, "PBEsol": 3.92, "PBEsol on the mesh": 3.88}, "η_in_HSE06": 0.0}, {"nucleus": "²⁷Al", "count": 6, "place_Å": "-1.56 -2.70 4.09", "from_the_nearest_atom_with_the_most_spin_Å": 4.32, "neighbours": "4 N at 1.88 to 1.90 Å", "spin_on_each_atom": {"HSE06": 0.002, "DD-PBE0": 0.002, "r²SCAN": 0.002, "PBEsol": 0.002, "PBEsol on the mesh": 0.002}, "isotropic_a_MHz": {"HSE06": 1.0, "DD-PBE0": 1.04, "r²SCAN": 1.18, "PBEsol": 1.43, "PBEsol on the mesh": 0.98}, "axial_b_MHz": {"HSE06": 0.32, "DD-PBE0": 0.33, "r²SCAN": 0.35, "PBEsol": 0.39, "PBEsol on the mesh": 0.4}, "principal_values_in_HSE06_MHz": [1.65, 0.88, 0.48], "axis_of_b_in_HSE06": "-0.14 0.96 -0.23", "quadrupole_coupling_eQVzz/h_MHz": {"HSE06": 2.18, "DD-PBE0": 2.18, "r²SCAN": 2.15, "PBEsol": 2.12, "PBEsol on the mesh": 2.07}, "η_in_HSE06": 0.57}], "agreement_between_methods": {"about": "Each is against HSE06. The overlap is 1 − Σ|s − s′|/Σ(|s| + |s′|) over all atoms, and is 1 where their spins are the same. The counts and the mean are over the shells above that have a principal value of 5 MHz or more in HSE06, and the mean is of the changes' sizes, in the principal value whose axis lies nearest to that of HSE06's largest. DD-PBE0 has nearly HSE06's share of exact exchange in this host, so their agreement is little test.", "DD-PBE0": {"overlap_of_the_atoms'_spins": 1.0, "shells_with_the_same_sign_of_a": "6 of 6", "same_strongest_shell": true, "mean_change_in_the_largest_principal_value_percent": 1}, "r²SCAN": {"overlap_of_the_atoms'_spins": 0.98, "shells_with_the_same_sign_of_a": "6 of 6", "same_strongest_shell": true, "mean_change_in_the_largest_principal_value_percent": 19}, "PBEsol": {"overlap_of_the_atoms'_spins": 0.94, "shells_with_the_same_sign_of_a": "6 of 6", "same_strongest_shell": true, "mean_change_in_the_largest_principal_value_percent": 11}}, "host_crystal": {"space_group": "P6_3mc", "primitive_cell_Å": ["3.1071 0.0000 0.0000", "-1.5536 2.6908 0.0000", "0.0000 0.0000 4.9789"], "supercell_matrix": [[-4, 0, 0], [1, -2, 2], [2, 5, 0]], "nearest_image_Å": 12.4}, "run_times": ["a rough start in PBEsol or PBEsol+U, an HSE06 relaxation, and the couplings in HSE06 and then in the three other methods, and in PBEsol on a mesh, in VASP (160 atoms): 2,872 s on 16 vCPUs (Intel Xeon)."]}